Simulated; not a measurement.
{"formula": "Sr2SnVO6", "space_group": "P2_1/c", "property": "magnetic ordering temperature, exchange couplings and magnons", "method": {"name": "r²SCAN+U (U = 1 eV on V) fit to collinear orders' energies, with a classical Monte Carlo", "program": "The DFT code and UppASD 6.0.2", "known_error": "On oxides and fluorides with a U it was mostly too low, and came within a quarter of the measured ordering temperature for 7 of 9 in our first test but only 1 of 11 in a second, where it gave 0.1 to 2 times the measured one, and it was far too high for a ferromagnetic iodide."}, "notes": ["The couplings are from the energies of collinear orders, with the relaxed crystal held. 17 runs were made, in cells of up to 40 atoms. The k-meshes have 16 to 36 points.", "The Curie–Weiss temperature is much rougher than an ordering temperature, and can have the wrong sign where couplings compete.", "A coupling's neighbours are the number of such pairs that an atom of its first site has, on average.", "With the same couplings, quantum spins S would have mean-field and Curie–Weiss temperatures (S + 1)/S times as large as these classical ones.", "With a U the couplings and magnons may still be too strong. Classical spins order too low, which can hide that in the temperature.", "The values leave out spin–orbit coupling.", "The remaining notes are on the crystal's structure and ground state.", "r²SCAN+U can choose the wrong magnetic order, or give one to a crystal that really has none.", "A U can give moments to a compound with one d electron that really has none, as it does the metal SrVO₃, and VO₂, whose ions really pair."], "caution": "Some of these results are doubtful; see the notes after them.", "structure": {"cell": {"a": 5.597, "b": 5.574, "c": 9.701, "beta": 124.97}, "sites": [["Sr", "4e", 0.2533, 0.0103, 0.7509], ["Sn", "2a", 0, 0, 0], ["V", "2d", 0.5, 0, 0.5], ["O", "4e", 0.2036, 0.0047, 0.2539], ["O", "4e", 0.2735, 0.723, 0.0237], ["O", "4e", 0.2977, 0.2382, 0.0285]], "relaxed_in": "r²SCAN+U (U = 1 eV on V)", "starting_structure": "a calculated one from the Alexandria database"}, "values": {"curie_temperature_K": 15, "mean_field_temperature_K": 19, "curie_weiss_temperature_K": 19, "model_keeps_the_order": true, "magnon_bandwidth_meV": 18, "spin_wave_stiffness_meV_Å2": 51, "exchange_stiffness_pJ_per_m": 0.16, "mean_spins_with_what_they_induce_μB": {"V": 1.0}, "chief_couplings": [{"pair": "V–V", "distance_Å": 5.57, "neighbours": 2, "J_meV": 0.08}, {"pair": "V–V", "distance_Å": 5.6, "neighbours": 4, "J_meV": 0.62}, {"pair": "V–V", "distance_Å": 5.6, "neighbours": 2, "J_meV": 0.13}, {"pair": "V–V", "distance_Å": 5.61, "neighbours": 4, "J_meV": 0.53}]}, "ground_state": {"method": "r²SCAN+U", "program": "dft", "energy_above_hull_meV_per_atom": 49, "magnetic_order": "ferromagnetic"}, "notes_on_the_results": {"notes": ["They are fitted to E = −Σ J e·e over pairs of unit vectors, so a positive J favours parallel spins. There are 6 couplings, out to 7.9 Å, which take in those of longer bonds. Of the couplings, 2 are too small to tell from none, and taken as none. The fit has no separate term for one bond within that reach, at 7.90 Å, so its coupling is either missing or taken in by others. The fit misses the energies by 0.05 meV per spin, where those energies span 4.7 meV per spin. So large a misfit could hide weak couplings that matter, so the results are rough.", "All of one atom's couplings add up to: V +5.02 meV.", "In the model this order is stable against every small turn, so no spiral, canting or other order lies lower.", "The magnons are from linear spin-wave theory without anisotropy. Their stiffness is the geometric mean of three principal values that run from 41 to 73 meV Å²."]}, "run_times": {"this_property": ["r²SCAN+U single point, 16 runs (spin-polarised): from 11 s (40 atoms, 18 k-points) to 25 s (40 atoms, 16 k-points) on 16 vCPUs (AMD EPYC), summing to 5.0 min.", "r²SCAN+U single point (20 atoms, 36 k-points, spin-polarised): 21 s on 4 vCPUs (AMD EPYC).", "UppASD, classical Heisenberg Monte Carlo temperature scan with the model's ground state and spin waves (2 spins and 12 couplings per cell, supercells of some thousands of spins): 24 s on 16 vCPUs (AMD EPYC).", "Together these used 88 vCPU-minutes."]}}